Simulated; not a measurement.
{"formula": "C13H12Cl2O6Zn", "space_group": "P-1", "property": "refractive index and optical absorption", "method": {"name": "r²SCAN+rVV10 by independent particles, moved to HSE06's gap, without excitons, local fields, phonons or spin–orbit coupling", "program": "dft", "known_error": "In our tests on three crystals of molecules or rare-gas atoms the refractive index was 6 to 9% too high, partly because their relaxed cells are denser than the measured ones."}, "notes": ["Local fields, which are strong in a molecule or a molecular ion, would lower the index most along its bonds, and can halve the birefringence, though they hardly changed a carbonate's.", "The onsets rest on HSE06's gap, which is too narrow in such crystals, and leave out excitons, which lower a real edge and so take back much of that error, or reverse it. In our two tests, that gap lay 0.3 and 0.4 eV above the measured edge of absorption.", "Coordinates of k are in the reciprocal axes of the conventional cell.", "The remaining notes are on the crystal's structure and ground state.", "In a crystal of molecules, the gap in r²SCAN+rVV10 was typically 35 to 45% narrower than by G₀W₀ in our tests."], "caution": "The crystal's structure or ground state is in some doubt; see the notes after the results.", "values": {"refractive_index_at_long_wavelengths": 1.76, "electronic_permittivity": 3.1, "refractive_index_at_589_nm": 1.82, "refractive_index_at_589_nm_by_polarisation": {"at 17° from b": 1.66, "at 33° from a": 1.81, "nearly perpendicular to the ab plane": 1.97}, "birefringence_at_long_wavelengths": 0.256, "birefringence_at_589_nm": 0.318, "abbe_number": 16, "onset_of_direct_absorption_at_1_per_μm_eV": 3.45, "onset_above_band_gap_eV": 0.06, "onset_of_direct_absorption_at_10_per_μm_eV": 3.74, "direct_absorption_at_589_nm_per_μm": 0, "efficiency_of_an_ideal_solar_cell_0.5_μm_thick_by_direct_absorption_percent": 1.4}, "structure": {"cell": {"a": 7.297, "b": 7.479, "c": 14.488, "alpha": 104.85, "beta": 97.55, "gamma": 105.33}, "sites": [["Zn", "2i", 0.0977, 0.0174, 0.106], ["H", "2i", 0.0025, 0.511, 0.2085], ["H", "2i", 0.0381, 0.1563, 0.7092], ["H", "2i", 0.0537, 0.7615, 0.6868], ["H", "2i", 0.0854, 0.0117, 0.5996], ["H", "2i", 0.2079, 0.4478, 0.2475], ["H", "2i", 0.2304, 0.6962, 0.2579], ["H", "2i", 0.2357, 0.846, 0.8602], ["H", "2i", 0.317, 0.2791, 0.4455], ["H", "2i", 0.352, 0.5266, 0.8704], ["H", "2i", 0.3985, 0.0886, 0.4661], ["H", "2i", 0.4687, 0.8196, 0.0199], ["H", "2i", 0.4424, 0.6703, 0.4881], ["C", "2i", 0.101, 0.1568, 0.6453], ["C", "2i", 0.125, 0.3511, 0.0366], ["C", "2i", 0.1592, 0.5459, 0.2127], ["C", "2i", 0.1773, 0.3484, 0.9438], ["C", "2i", 0.2009, 0.5188, 0.1137], ["C", "2i", 0.2086, 0.7858, 0.7073], ["C", "2i", 0.3053, 0.5216, 0.9378], ["C", "2i", 0.3102, 0.8327, 0.8], ["C", "2i", 0.3721, 0.6808, 0.0175], ["C", "2i", 0.3959, 0.1569, 0.2665], ["C", "2i", 0.4435, 0.2277, 0.4504], ["C", "2i", 0.487, 0.1372, 0.1831], ["C", "2i", 0.5127, 0.2053, 0.3579], ["O", "2i", 0.0003, 0.1906, 0.0417], ["O", "2i", 0.1062, 0.1939, 0.8715], ["O", "2i", 0.2082, 0.1262, 0.2516], ["O", "2i", 0.3218, 0.681, 0.1028], ["O", "2i", 0.2931, 0.7671, 0.6307], ["O", "2i", 0.3802, 0.0915, 0.0981], ["Cl", "2i", 0.0202, 0.7334, 0.4286], ["Cl", "2i", 0.3534, 0.285, 0.6862]], "relaxed_in": "r²SCAN+rVV10", "starting_structure": "a measured one from the Crystallography Open Database"}, "ground_state": {"method": "r²SCAN+rVV10", "program": "dft", "energy_above_hull_meV_per_atom": 298, "magnetic_order": "none"}, "notes_on_the_results": {"notes": ["Every transition is moved up by 0.80 eV, which makes the least direct gap 3.43 eV, as in HSE06. The band gap in HSE06 is 3.38 eV, and without phonons nothing is absorbed between the two.", "The transition across r²SCAN+rVV10's least direct gap, at the zone-boundary point k = (0, 0, 0.5), is weak: its Kane energy 2|p|²/m is 0.01 eV, as a mean over polarisations. The first transition at that point whose mean Kane energy is 1 eV or more lies 0.90 eV higher.", "Some polarisation reaches 1 per μm at 3.43 eV, and at 3.74 eV all of them do, a spread of 0.31 eV. The first polarisation lies at 14° from c and the last at 36° from b, 86° apart.", "Up to 10 eV, the mean ε₂, smoothed by 0.1 eV, has peaks of 2.7 at 3.9 eV, 3.5 at 5.5 eV, 1.4 at 7.3 eV and 1.5 at 8.7 eV.", "The remaining notes are on the crystal's structure and ground state.", "The crystal's relaxation moved far from the starting structure.", "Its volume ends 6% smaller than in the measured structure from which it began. The calculation leaves out thermal and zero-point expansion."]}, "run_times": {"this_property": ["HSE06 single point with band energies (68 atoms, 12 k-points, bands at 7 k-points): 55 s on 32 vCPUs (Intel Xeon).", "r²SCAN+rVV10 single point with independent-particle optics (68 atoms, 30 k-points, 296 bands, k·p interpolation between the k-points): 1.8 min on 16 vCPUs (Intel Xeon).", "r²SCAN+rVV10 single point with independent-particle optics (68 atoms, 30 k-points, 1 k-point for the optics, 97 empty bands): 84 s on 16 vCPUs (Intel Xeon).", "Together these used 80 vCPU-minutes."]}}